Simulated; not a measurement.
{"formula": "Sr3CaMnO6", "space_group": "R-3c", "property": "phonon spectrum", "method": {"name": "harmonic phonons by finite displacements in r²SCAN+U", "program": "The DFT code for the forces and phonopy 4.13 for the interpolation, with our own scripts for the force constants and sums", "known_error": "In our tests of r²SCAN on magnetic insulators, mostly with a U, the highest optical frequency at Γ, without any longitudinal shift, was typically 1% from the measured one and at worst 35% (17 crystals), and the entropy, which lacks the spins' part, up to 22% too low (4)."}, "notes": ["The force constants are from frozen waves at 4 distinct wavevectors, on a superlattice that is at least 13 Å across.", "The LO–TO splitting is from Born charges and ε∞ found by perturbation theory with PBEsol+U, on the crystal as relaxed in PBEsol+U, with a U of 3.9 eV on Mn, so the longitudinal modes and the highest frequency are less sure than the rest.", "The sums over the modes are given whether or not the crystal survives to each temperature, and leave out anharmonicity, thermal expansion and the spins' part.", "An instability between the calculated wavevectors could be missed, as could a weak one to a uniform strain.", "The Debye temperature is that of a Debye spectrum with the same mean frequency, and can lie far from the usual one, which rests on the sound waves.", "The dispersion's lines are in the reciprocal axes of the conventional cell, and run from Γ up to the wave that doubles the primitive cell. A point with * is interpolated, which is least sure for the lowest branches, and can make a real mode imaginary. At ζ = 0 the longitudinal modes have their shift for that direction.", "Wavevectors q are in the reciprocal axes of the conventional cell.", "The remaining notes are on the crystal's structure and ground state.", "In our tests on oxides, the gap in r²SCAN with a U missed measured ones by 0.5 eV on average, and was about as often too wide as too narrow.", "r²SCAN+U can choose the wrong magnetic order, or give one to a crystal that really has none."], "values": {"has_imaginary_modes": false, "highest_frequency_cm-1": 585, "optical_frequencies_at_gamma_cm-1": [118, 119, 119, 123, 123, 123, 128, 128, 131, 156, 156, 160, 163, 167, 167, 180, 200, 200, 208, 208, 210, 220, 220, 231, 239, 239, 256, 273, 287, 287, 309, 313, 326, 326, 327, 368, 368, 372, 372, 398, 398, 401, 401, 411, 411, 432, 432, 443, 443, 444, 444, 444, 452, 453, 469, 486, 486, 494, 506, 506, 528, 571, 582], "frequencies_at_zone_boundary_cm-1": {"q = (1/2, 0, 1/2)": [81, 81, 89, 89, 121, 121, 127, 127, 133, 133, 137, 137, 148, 148, 154, 154, 168, 168, 190, 190, 202, 202, 208, 208, 219, 219, 228, 228, 231, 231, 294, 294, 305, 305, 312, 312, 356, 356, 371, 371, 375, 375, 398, 398, 408, 408, 408, 408, 425, 425, 432, 432, 440, 440, 462, 462, 470, 470, 495, 495, 510, 510, 566, 566, 581, 581], "q = (0, 1/2, 1)": [98, 101, 104, 105, 107, 115, 115, 118, 125, 128, 134, 148, 149, 150, 150, 157, 167, 174, 189, 196, 204, 206, 206, 207, 208, 218, 220, 239, 245, 266, 269, 282, 296, 309, 311, 318, 337, 337, 368, 372, 375, 385, 388, 399, 401, 412, 412, 412, 421, 424, 425, 438, 440, 445, 454, 459, 471, 494, 497, 501, 503, 515, 561, 576, 582, 584], "q = (0, 0, 3/2)": [111, 111, 117, 117, 117, 117, 129, 129, 129, 129, 141, 141, 141, 141, 153, 153, 169, 169, 197, 197, 202, 202, 202, 202, 215, 215, 224, 224, 224, 224, 299, 299, 299, 299, 314, 314, 352, 352, 375, 375, 375, 375, 397, 397, 397, 397, 422, 422, 422, 422, 428, 428, 428, 428, 432, 432, 484, 484, 538, 538, 538, 538, 543, 543, 580, 580]}, "dispersion_cm-1": {"(ζ, 0, 0)": {"ζ = 0": [0, 0, 0, 118, 119, 119, 123, 123, 123, 128, 128, 131, 156, 156, 160, 163, 167, 167, 180, 200, 207, 208, 210, 220, 220, 231, 234, 239, 256, 273, 277, 287, 287, 309, 313, 326, 326, 327, 368, 368, 372, 374, 398, 398, 401, 401, 411, 420, 432, 432, 443, 443, 444, 444, 452, 453, 469, 486, 486, 495, 497, 506, 528, 571, 579, 582], "ζ = 3/4*": [94, 96, 100, 100, 114, 117, 122, 126, 130, 132, 138, 139, 148, 151, 153, 158, 161, 168, 175, 195, 201, 204, 207, 211, 213, 217, 221, 241, 247, 266, 271, 278, 299, 309, 310, 325, 330, 339, 370, 372, 377, 382, 388, 391, 403, 404, 413, 414, 419, 428, 428, 434, 441, 442, 446, 453, 486, 491, 496, 503, 510, 526, 561, 572, 578, 583], "ζ = 3/2": [98, 101, 104, 105, 107, 115, 115, 118, 125, 128, 134, 148, 149, 150, 150, 157, 167, 174, 189, 196, 204, 206, 206, 207, 208, 218, 220, 239, 245, 266, 269, 282, 296, 309, 311, 318, 337, 337, 368, 372, 375, 385, 388, 399, 401, 412, 412, 412, 421, 424, 425, 438, 440, 445, 454, 459, 471, 494, 497, 501, 503, 515, 561, 576, 582, 584]}, "(ζ, ζ, 0)": {"ζ = 0": [0, 0, 0, 118, 119, 119, 123, 123, 123, 128, 128, 131, 156, 156, 160, 163, 167, 167, 180, 200, 207, 208, 210, 220, 220, 231, 234, 239, 256, 273, 277, 287, 287, 309, 313, 326, 326, 327, 368, 368, 372, 374, 398, 398, 401, 401, 411, 420, 432, 432, 443, 443, 444, 444, 452, 453, 469, 486, 486, 495, 497, 506, 528, 571, 579, 582], "ζ = 1/3*": [75, 78, 105, 110, 110, 114, 120, 126, 128, 132, 138, 142, 146, 149, 151, 154, 158, 172, 174, 201, 202, 205, 209, 211, 216, 221, 227, 240, 253, 263, 273, 283, 299, 299, 310, 322, 335, 335, 369, 371, 374, 383, 388, 400, 403, 408, 412, 416, 422, 423, 431, 436, 440, 446, 452, 464, 470, 487, 488, 500, 508, 516, 551, 574, 582, 585], "ζ = 1/2": [98, 101, 104, 105, 107, 115, 115, 118, 125, 128, 134, 148, 149, 150, 150, 157, 167, 174, 189, 196, 204, 206, 206, 207, 208, 218, 220, 239, 245, 266, 269, 282, 296, 309, 311, 318, 337, 337, 368, 372, 375, 385, 388, 399, 401, 412, 412, 412, 421, 424, 425, 438, 440, 445, 454, 459, 471, 494, 497, 501, 503, 515, 561, 576, 582, 584]}, "(0, 0, ζ)": {"ζ = 0": [0, 0, 0, 118, 119, 119, 123, 123, 123, 128, 128, 131, 156, 156, 163, 167, 167, 168, 180, 200, 200, 208, 208, 210, 220, 220, 231, 239, 239, 256, 275, 287, 287, 309, 313, 326, 326, 368, 368, 372, 372, 398, 398, 401, 401, 411, 411, 414, 432, 432, 443, 443, 444, 444, 452, 453, 469, 486, 486, 495, 506, 506, 528, 571, 580, 582], "ζ = 3/4*": [76, 76, 108, 110, 110, 120, 120, 124, 127, 127, 133, 144, 153, 153, 153, 157, 166, 166, 195, 199, 199, 204, 204, 204, 215, 216, 216, 237, 239, 239, 285, 285, 293, 314, 323, 323, 341, 351, 372, 372, 376, 376, 394, 394, 400, 400, 411, 411, 424, 424, 431, 431, 446, 451, 451, 455, 484, 484, 487, 500, 501, 547, 547, 569, 582, 584], "ζ = 3/2": [111, 111, 117, 117, 117, 117, 129, 129, 129, 129, 141, 141, 141, 141, 153, 153, 169, 169, 197, 197, 202, 202, 202, 202, 215, 215, 224, 224, 224, 224, 299, 299, 299, 299, 314, 314, 352, 352, 375, 375, 375, 375, 397, 397, 397, 397, 422, 422, 422, 422, 428, 428, 428, 428, 432, 432, 484, 484, 538, 538, 538, 538, 543, 543, 580, 580]}}, "density_of_states": {"bin_width_cm-1": 40, "percent_of_modes": [0, 1, 8, 14, 6, 14, 2, 7, 4, 9, 13, 7, 6, 2, 5]}, "mean_frequency_cm-1": 305, "mean_frequency_by_element_cm-1": {"Sr": 147, "Ca": 266, "Mn": 329, "O": 386}, "debye_temperature_of_the_mean_frequency_K": 584, "widest_gap_cm-1": 0, "zero_point_energy_meV_per_atom": 56.6, "vibrational_free_energy_meV_per_atom": {"50 K": 56, "100 K": 55, "200 K": 45, "298 K": 27, "600 K": -66, "1000 K": -247}, "vibrational_entropy_J_per_K_mol_atoms": {"50 K": 1.1, "100 K": 5.0, "200 K": 13.8, "298 K": 21.3, "600 K": 36.9, "1000 K": 49.2}, "isochoric_heat_capacity_J_per_K_mol_atoms": {"50 K": 2.9, "100 K": 8.8, "200 K": 16.8, "298 K": 20.4, "600 K": 23.7, "1000 K": 24.5}, "isochoric_specific_heat_at_298_K_J_per_g_K": 0.495, "mean_on_site_force_constant_N_per_m": {"Sr": 126, "Ca": 193, "Mn": 415, "O": 153}, "rms_displacement_along_one_axis_at_298_K_Å": {"Sr": 0.074, "Ca": 0.071, "Mn": 0.058, "O": 0.078}, "rms_displacement_along_one_axis_at_0_K_Å": {"Sr": 0.038, "Ca": 0.044, "Mn": 0.035, "O": 0.056}, "rms_displacement_by_axis_at_298_K_Å": {"Sr": {"c": 0.075, "perpendicular to c": 0.073}, "Ca": {"c": 0.06, "perpendicular to c": 0.076}, "Mn": {"c": 0.055, "perpendicular to c": 0.059}, "O": {"c": 0.074, "perpendicular to c": 0.08}}}, "structure": {"cell": {"a": 9.634, "c": 11.371}, "sites": [["Sr", "18e", 0.3643, 0, 0.25], ["Ca", "6a", 0, 0, 0.25], ["Mn", "6b", 0, 0, 0], ["O", "36f", 0.0217, 0.1733, 0.3988]], "relaxed_in": "r²SCAN+U (U = 1.7 eV on Mn)", "starting_structure": "a guess, made by putting other elements into another crystal's structure, and relaxing or resizing it with learned potentials"}, "ground_state": {"method": "r²SCAN+U", "program": "dft", "energy_above_hull_meV_per_atom": 0, "magnetic_order": "antiferromagnetic"}, "notes_on_the_results": {"notes": ["The optical frequencies at Γ are without the shift of the longitudinal modes, which takes none above the highest.", "The zone's boundary is listed only where a wave doubles the cell. The softest mode there has 67% of its kinetic energy on Sr, 15% on O and 10% on Ca, and moves the atoms mostly perpendicular to c.", "The spectrum has no gap wider than 6 cm⁻¹.", "The forces are those of its calculated antiferromagnetic order at 0 K."]}, "run_times": {"this_property": ["r²SCAN+U single point, 57 runs (spin-polarised): from 13 s (22 atoms, 4×4×4 k-mesh) to 74 s (44 atoms, 32 k-points) on 16 vCPUs (AMD EPYC), summing to 46 min.", "PBEsol+U single point (22 atoms, 32 k-points, spin-polarised): 17 s on 4 vCPUs (AMD EPYC).", "PBEsol+U single point (22 atoms, 128 k-points, spin-polarised): 13 s on 16 vCPUs (AMD EPYC).", "PBEsol+U relaxation (22 atoms, 32 k-points, spin-polarised, 5 steps): 9 s on 16 vCPUs (AMD EPYC).", "PBEsol+U single point with band energies, 2 runs (22 atoms, 128 k-points, spin-polarised): 19 s (bands at 55 k-points) and 19 s (bands at 44 k-points) on 16 vCPUs (AMD EPYC).", "PBEsol+U DFPT permittivity and Born charges with their ground state (22 atoms, 54 k-points, further k-points of its own for the field's response, spin-polarised): 62 s on 16 vCPUs (AMD EPYC).", "phonopy, phonon spectrum and thermal properties from given force constants (22 atoms): 5 s on 4 vCPUs (AMD EPYC).", "phonopy, phonon density of states from given force constants (22 atoms): 3 s on 4 vCPUs (AMD EPYC).", "phonopy, phonon dispersion from given force constants (22 atoms): 2 s on 4 vCPUs (AMD EPYC).", "Together these used 13 vCPU-hours."]}}